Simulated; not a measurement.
{"formula": "BaPu(PO4)2", "space_group": "C2/m", "property": "magnetic ordering temperature, exchange couplings and magnons", "method": {"name": "r²SCAN+U (U = 1 eV on Pu) fit to collinear orders' energies, with a classical Monte Carlo", "program": "The DFT code and UppASD 6.0.2", "known_error": "Our tests had too few crystals with such spins to give its error."}, "notes": ["These values belong to the calculated collinear order, which may well not be the real one, and another order would have others.", "The couplings are from the energies of collinear orders, with the relaxed crystal held. 10 runs were made, in cells of up to 24 atoms. The k-meshes have 24 to 36 points.", "The Curie–Weiss temperature is much rougher than an ordering temperature, and can have the wrong sign where couplings compete.", "With the same couplings, quantum spins S would have mean-field and Curie–Weiss temperatures (S + 1)/S times as large as these classical ones.", "With a U the couplings and magnons may still be too strong. Classical spins order too low, which can hide that in the temperature.", "The remaining notes are on the crystal's structure and ground state.", "r²SCAN+U can choose the wrong magnetic order, or give one to a crystal that really has none."], "caution": "Some of these results are doubtful; see the notes after them.", "structure": {"cell": {"a": 8.264, "b": 5.374, "c": 8.312, "beta": 93.25}, "sites": [["Ba", "2a", 0, 0, 0], ["Pu", "2c", 0, 0, 0.5], ["P", "4i", 0.3812, 0, 0.7292], ["O", "4i", 0.2579, 0, 0.582], ["O", "4i", 0.3107, 0, 0.8928], ["O", "8j", 0.0124, 0.2645, 0.289]], "relaxed_in": "r²SCAN+U (U = 1 eV on Pu)", "starting_structure": "a calculated one from the Open Quantum Materials Database"}, "values": {"curie_temperature_K": null}, "ground_state": {"method": "r²SCAN+U", "program": "dft", "energy_above_hull_meV_per_atom": 55, "magnetic_order": "ferromagnetic", "kind_of_order_is_decided_in_this_method": false}, "notes_on_the_results": {"notes": ["Because of the f moments of Pu, none of the figures below is given as a value.", "They are fitted to E = −Σ J e·e over pairs of unit vectors, so a positive J favours parallel spins. There are 3 couplings, out to 8.3 Å, which take in those of longer bonds. Of the couplings, 1 is too small to tell from none, and taken as none. The fit has no separate term for one bond within that reach, at 8.26 Å, so its coupling is either missing or taken in by others. The fit misses the energies by 0.00 meV per spin, where those energies span 1.2 meV per spin. The spins are Pu 4.0 μB, by the orders' net moments. Spin–orbit coupling is left out, and the functional describes the f moments of Pu badly, so what follows may be far from the truth.", "The chief couplings in meV, each with the first atom's number of such neighbours: Pu–Pu +0.31 (4 at 4.93 Å), −0.10 (2 at 5.37 Å).", "All of one atom's couplings add up to: Pu +1.02 meV.", "In the model this order is stable against every small turn, so no spiral, canting or other order lies lower.", "In a classical Monte Carlo (UppASD) it orders at 1.4 K, against 4.0 K in mean field. In one direction its order has next to no stiffness, since its layers or chains are hardly coupled or since couplings cancel, and a lone layer or chain of such spins never quite orders. So the Monte Carlo's figure is only an estimate: the temperature at which the order spreads across the finite sample that was simulated, or across one of its layers. Whether and where the real crystal orders would depend on its anisotropy and on quantum fluctuations, which are left out. The Curie–Weiss temperature is +4.0 K for these classical spins.", "Magnons, by UppASD's linear spin-wave theory without anisotropy: their band is 1.2 meV wide, and some spins twist almost freely, at least in one direction, so no stiffness is given for the long waves.", "The remaining notes are on the crystal's structure and ground state.", "The crystal lies 55 meV per atom above another structure of this formula, one built by analogy with a form of BaNpP₂O₈, in space group C2/c.", "The ground state's moments on plutonium are the spins alone, without the orbital moments that spin–orbit coupling brings. The real moments on plutonium, and their order, may be quite different, or they may vanish.", "The magnetic order is undecided, since the lowest states are too close to rank with confidence."]}, "run_times": {"this_property": ["r²SCAN+U single point, 4 runs (24 atoms, spin-polarised): from 20 s (32 k-points) to 48 s (36 k-points) on 16 vCPUs, summing to 2.0 min.", "r²SCAN+U single point, 6 runs (24 atoms, 24 k-points, spin-polarised): 22 to 57 s each on 4 vCPUs, summing to 3.8 min.", "UppASD, classical Heisenberg Monte Carlo temperature scan with the model's ground state and spin waves (1 spin and 3 couplings per cell, supercells of some thousands of spins): 41 s on 16 vCPUs (AMD EPYC).", "Together these used 58 vCPU-minutes."]}}